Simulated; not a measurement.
{"material": "amorphous SiO₂/largely crystalline HfO₂ with an oxide layer of 50% Mg and 50% Rb", "family": "dipole layers between amorphous silica and largely crystalline hafnia", "design": {"dopant": "Rb", "codopant": "Mg", "share": 50}, "added_cations_1e14_per_cm2": {"Mg": 3.63, "Rb": 3.63}, "method": "Learned potentials made this structure. NEP89 quenched the two films, and PET-MAD relaxed them, and then, with every mass set to 25 u, melted the middle of the stack at 5000 K, held it at 3200 K for 4.5 ps, cooled it to 1400 K in 9 ps and then to 100 K, and relaxed it. r²SCAN at 500 eV (PAW, Γ point, dipole correction) then relaxed it for up to 12 steps, towards 0.12 eV/Å. Atoms tagged 0 stayed where the potentials put them, and those tagged 2 moved as one body. The undoped stacks' and crystalline oxides' values were calculated beforehand in the DFT code, with the same PAW files. A threshold shift is the vacuum step of a blank, which is the same stack with a layer of HfO₂, less this stack's.", "check_against_measurements": "This method missed its check: for six elements, differences between mean shifts were 0.32 V off, where 0.25 was allowed and predicting no change gives 0.44. That supports a large change's direction, and not its size. The other quantities are unchecked. No measured shift was compared for Rb.", "limits": "There is no silicon channel, gate metal or fixed charge, and the layer was put at the interface by hand. The potentials have no explicit long-range electrostatics. PET-MAD's energies favour large dipoles more than r²SCAN's do, so it probably exaggerates differences between layers. The slab's free faces can set its gap. The melt's height is fixed by an assumed volume for each oxide, which the added thickness mostly repeats.", "note": "This is one small glass. Its step scatters from glass to glass by 0.6 to 1.2 V, depending on the layer, so only the mean of many is a prediction. A state's shares are as the DFT code divides it among the atoms, and another division would give other shares.", "zero_of_the_shifts": "The blank only adds HfO₂ to HfO₂, which should shift nothing, yet its vacuum step lies 0.26 ± 0.05 V from that of the stack with no layer, for an unknown cause. So the zero of these shifts is unsure by about that much, and those from the blank were mostly more negative than the measured ones.", "threshold_shift_of_all_cells_V": {"mean": -1.329, "standard_error": 0.092, "cells": 126, "mean_from_the_stack_with_no_layer": -1.071}, "r2SCAN": {"vacuum_step_hafnia_less_silica_eV": 0.783, "slab_gap_eV": 3.125, "highest_filled_state_shares": {"Si": 0.0, "O": 0.94, "Hf": 0.05, "Mg": 0.0, "Rb": 0.0}, "lowest_empty_state_shares": {"Si": 0.3, "O": 0.66, "Hf": 0.0, "Mg": 0.01, "Rb": 0.04}, "threshold_shift_V": -2.696, "largest_force_left_eV_per_angstrom": 0.104, "dopants": {"Mg": {"effective_coordination_number": 3.99, "oxygen_bond_angstrom": 1.998, "share_of_its_oxygens_on_Si": 0.46, "share_of_its_oxygens_on_Hf": 0.62}, "Rb": {"effective_coordination_number": 5.61, "oxygen_bond_angstrom": 2.905, "share_of_its_oxygens_on_Si": 0.76, "share_of_its_oxygens_on_Hf": 0.43}}, "Si_O_Si_bridges": 43, "oxygens_on_one_Si": 10, "O_O_bonds": 0}, "structure_from_the_learned_potentials": {"cell_angstrom": [10.5, 10.5, 29.0], "elements": "Si Si O O O O Si Si O Si Si Si O O Si O O O O O Si Si Si O Si Si O O Si Si O Si O O O O O Si Si O O O O O O O O O O O Si O Si O O O Si O O O Si O O O O O O O O Si Si O O O O O O O O Hf Hf O Hf Hf O O Hf O O Hf Hf O O O Hf O O O O O O O Hf O O Hf Hf Hf Hf O O Hf Hf O O O Hf Hf O O O O O O Hf O O Hf Hf O O O O Hf O O Hf O O O Hf O Hf O Mg O Rb O O Rb O Mg Rb Rb O O Mg Mg", "tags": "01010001011101111101010101100000111011110001101110110101101000011001101012222211222222211221121212121111111222211221222111212212121221111122111111111111111111", "positions_angstrom": [[0.085, 1.847, 6.434], [0.773, 8.002, 9.474], [5.733, 1.923, 9.097], [2.621, 5.42, 10.854], [9.48, 2.924, 5.803], [9.494, 8.159, 6.374], [8.336, 3.964, 6.43], [9.174, 10.415, 14.434], [6.788, 7.422, 6.144], [4.057, 4.693, 10.994], [6.898, 0.851, 9.681], [9.66, 1.354, 16.961], [6.843, 3.628, 5.855], [3.882, 7.216, 12.404], [3.644, 8.493, 11.408], [5.367, 5.546, 10.498], [6.289, 6.262, 12.876], [0.103, 9.937, 13.872], [8.656, 5.58, 6.325], [9.279, 6.846, 13.869], [0.212, 9.227, 6.725], [1.52, 6.488, 11.267], [4.4, 2.756, 8.702], [9.784, 4.357, 12.774], [8.275, 7.118, 6.806], [8.1, 8.399, 9.668], [1.893, 8.183, 11.124], [4.267, 8.167, 5.363], [3.259, 9.254, 6.113], [3.869, 7.798, 8.481], [1.657, 8.867, 6.002], [5.261, 3.991, 6.116], [7.773, 2.795, 12.328], [7.205, 7.613, 10.808], [0.391, 5.088, 15.05], [4.216, 2.88, 5.491], [9.674, 2.926, 17.26], [7.062, 1.314, 12.687], [6.695, 6.16, 11.267], [3.837, 3.351, 10.107], [1.594, 2.156, 5.885], [10.28, 0.24, 6.238], [2.362, 7.375, 8.909], [4.427, 8.224, 9.989], [9.407, 1.282, 15.329], [8.092, 7.309, 8.426], [8.356, 1.506, 9.386], [4.272, 4.602, 12.623], [6.552, 0.767, 11.247], [3.715, 9.208, 7.683], [8.757, 3.869, 11.616], [9.647, 8.624, 10.171], [5.203, 6.975, 6.042], [7.889, 5.1, 11.068], [8.313, 3.641, 8.01], [8.352, 0.4, 13.097], [10.297, 5.609, 13.682], [0.012, 2.103, 8.036], [0.378, 6.507, 10.118], [4.516, 6.73, 7.482], [3.172, 1.799, 6.162], [5.078, 5.465, 5.416], [3.427, 1.845, 7.773], [1.012, 6.388, 12.803], [9.716, 3.373, 10.361], [3.462, 0.288, 5.606], [4.916, 3.97, 7.728], [5.898, 1.268, 13.766], [7.225, 9.764, 9.256], [9.313, 2.744, 8.904], [4.675, 6.086, 13.27], [0.502, 9.185, 8.344], [0.547, 0.572, 17.318], [4.362, 4.266, 21.825], [1.886, 2.51, 23.582], [4.695, 6.015, 23.636], [9.944, 2.508, 23.637], [1.886, 6.013, 23.583], [4.333, 4.056, 18.653], [0.744, 6.071, 16.988], [3.252, 9.512, 22.109], [7.135, 9.514, 23.581], [5.84, 7.761, 23.211], [0.588, 4.258, 23.212], [4.362, 0.763, 21.825], [1.834, 7.763, 21.624], [0.587, 7.759, 23.211], [6.763, 6.471, 16.054], [0.438, 9.781, 19.836], [0.59, 0.758, 23.212], [8.503, 9.511, 22.109], [2.145, 4.629, 17.214], [8.569, 8.123, 17.976], [9.614, 0.76, 21.824], [5.95, 4.154, 19.699], [7.085, 7.759, 21.624], [6.005, 0.152, 18.324], [1.886, 9.51, 23.582], [5.883, 8.642, 14.604], [7.136, 6.014, 23.584], [9.313, 5.59, 17.295], [0.807, 7.86, 18.132], [9.499, 4.181, 18.931], [7.32, 4.329, 18.295], [5.844, 2.13, 19.894], [4.446, 7.544, 19.366], [2.344, 4.276, 19.214], [3.251, 6.015, 22.11], [5.837, 0.761, 23.212], [4.694, 9.511, 23.636], [7.132, 2.51, 23.581], [4.88, 7.728, 16.015], [2.058, 9.107, 16.984], [9.945, 6.009, 23.634], [1.835, 4.262, 21.626], [3.56, 9.384, 15.602], [8.501, 2.508, 22.11], [8.502, 6.01, 22.109], [4.692, 2.515, 23.637], [8.361, 9.599, 20.058], [3.048, 2.238, 19.979], [3.963, 9.416, 20.062], [9.612, 4.257, 21.825], [8.533, 2.561, 19.987], [3.252, 2.514, 22.109], [7.084, 0.761, 21.625], [0.668, 2.868, 19.343], [5.837, 4.263, 23.213], [1.299, 0.968, 19.41], [7.082, 4.263, 21.626], [0.636, 5.416, 19.065], [1.835, 0.764, 21.624], [9.613, 7.76, 21.822], [9.845, 8.105, 19.501], [8.737, 6.126, 19.897], [3.236, 6.054, 20.001], [7.519, 0.874, 19.522], [5.96, 6.227, 19.525], [4.363, 7.763, 21.823], [9.944, 9.509, 23.636], [4.42, 0.734, 19.373], [1.256, 7.726, 15.716], [7.436, 6.472, 17.994], [5.885, 8.065, 17.789], [7.406, 9.493, 17.169], [8.415, 0.648, 17.69], [0.388, 0.504, 11.314], [8.394, 9.318, 15.321], [2.844, 0.336, 18.154], [4.674, 3.756, 16.09], [3.389, 7.704, 17.624], [0.407, 8.104, 14.077], [1.495, 2.624, 15.308], [8.035, 3.934, 15.36], [4.303, 6.143, 14.807], [3.83, 9.83, 12.196], [4.752, 10.095, 13.946], [7.581, 7.603, 14.593]]}, "structure_after_r2SCAN": {"cell_angstrom": [10.5, 10.5, 29.0], "elements": "Si Si O O O O Si Si O Si Si Si O O Si O O O O O Si Si Si O Si Si O O Si Si O Si O O O O O Si Si O O O O O O O O O O O Si O Si O O O Si O O O Si O O O O O O O O Si Si O O O O O O O O Hf Hf O Hf Hf O O Hf O O Hf Hf O O O Hf O O O O O O O Hf O O Hf Hf Hf Hf O O Hf Hf O O O Hf Hf O O O O O O Hf O O Hf Hf O O O O Hf O O Hf O O O Hf O Hf O Mg O Rb O O Rb O Mg Rb Rb O O Mg Mg", "tags": "01010001011101111101010101100000111011110001101110110101101000011001101012222211222222211221121212121111111222211221222111212212121221111122111111111111111111", "positions_angstrom": [[0.085, 1.847, 6.434], [0.772, 8.015, 9.486], [5.733, 1.923, 9.097], [2.747, 5.457, 10.654], [9.48, 2.924, 5.803], [9.494, 8.159, 6.374], [8.336, 3.964, 6.43], [9.412, 10.389, 14.204], [6.788, 7.422, 6.144], [4.135, 4.698, 10.936], [6.905, 0.852, 9.671], [10.214, 1.237, 16.71], [6.843, 3.628, 5.855], [3.954, 7.208, 12.348], [3.687, 8.502, 11.393], [5.473, 5.488, 10.415], [6.358, 6.183, 12.79], [0.223, 9.817, 13.48], [8.656, 5.58, 6.325], [9.536, 6.76, 13.827], [0.212, 9.227, 6.725], [1.627, 6.466, 11.146], [4.4, 2.756, 8.702], [9.893, 4.296, 12.731], [8.275, 7.118, 6.806], [8.111, 8.407, 9.663], [1.932, 8.184, 11.09], [4.267, 8.167, 5.363], [3.259, 9.254, 6.113], [3.869, 7.798, 8.481], [1.657, 8.867, 6.002], [5.261, 3.991, 6.116], [7.778, 2.854, 12.251], [7.22, 7.622, 10.789], [0.762, 4.977, 14.881], [4.216, 2.88, 5.491], [10.268, 2.806, 17.043], [7.151, 1.348, 12.647], [6.771, 6.133, 11.205], [3.865, 3.322, 10.112], [1.594, 2.156, 5.885], [10.28, 0.24, 6.238], [2.362, 7.375, 8.909], [4.456, 8.219, 9.961], [9.835, 1.204, 15.096], [8.092, 7.309, 8.426], [8.358, 1.506, 9.36], [4.286, 4.623, 12.56], [6.589, 0.769, 11.235], [3.715, 9.208, 7.683], [8.826, 3.888, 11.589], [9.664, 8.609, 10.156], [5.203, 6.975, 6.042], [8.023, 5.146, 11.003], [8.313, 3.641, 8.01], [8.49, 0.491, 12.986], [10.535, 5.524, 13.597], [0.012, 2.103, 8.036], [0.412, 6.498, 10.07], [4.516, 6.73, 7.482], [3.172, 1.799, 6.162], [5.078, 5.465, 5.416], [3.427, 1.845, 7.773], [1.208, 6.261, 12.673], [9.767, 3.357, 10.334], [3.462, 0.288, 5.606], [4.916, 3.97, 7.728], [6.017, 1.281, 13.753], [7.246, 9.768, 9.232], [9.313, 2.744, 8.904], [4.757, 6.088, 13.22], [0.502, 9.185, 8.344], [1.097, 0.411, 16.941], [4.977, 4.213, 21.617], [2.5, 2.458, 23.375], [5.309, 5.962, 23.429], [10.559, 2.455, 23.43], [2.501, 5.96, 23.376], [4.902, 3.966, 18.403], [1.247, 5.983, 16.769], [3.866, 9.459, 21.902], [7.749, 9.461, 23.374], [6.454, 7.708, 23.004], [1.203, 4.205, 23.005], [4.977, 0.71, 21.618], [2.449, 7.71, 21.416], [1.202, 7.706, 23.003], [7.096, 6.356, 15.884], [1.026, 9.709, 19.492], [1.205, 0.706, 23.005], [9.117, 9.458, 21.902], [2.696, 4.575, 16.97], [9.032, 8.038, 17.753], [10.229, 0.707, 21.617], [6.47, 4.11, 19.528], [7.7, 7.706, 21.416], [6.571, 0.137, 18.124], [2.5, 9.458, 23.375], [6.129, 8.553, 14.383], [7.751, 5.961, 23.376], [9.807, 5.504, 17.09], [1.243, 7.726, 17.934], [10.057, 4.094, 18.718], [7.873, 4.244, 18.145], [6.438, 2.091, 19.72], [4.983, 7.51, 19.185], [2.92, 4.217, 18.987], [3.866, 5.962, 21.902], [6.452, 0.709, 23.004], [5.308, 9.459, 23.429], [7.747, 2.458, 23.374], [5.212, 7.712, 15.912], [2.406, 9.105, 16.912], [10.56, 5.956, 23.427], [2.449, 4.209, 21.419], [3.907, 9.367, 15.515], [9.116, 2.456, 21.903], [9.117, 5.957, 21.902], [5.306, 2.462, 23.43], [8.942, 9.55, 19.848], [3.647, 2.217, 19.802], [4.546, 9.391, 19.858], [10.227, 4.205, 21.618], [9.154, 2.475, 19.78], [3.867, 2.461, 21.902], [7.699, 0.708, 21.418], [1.248, 2.798, 19.132], [6.452, 4.21, 23.006], [1.886, 0.929, 19.314], [7.697, 4.21, 21.419], [1.19, 5.309, 18.814], [2.449, 0.711, 21.417], [10.228, 7.708, 21.615], [10.312, 8.024, 19.286], [9.321, 6.078, 19.693], [3.82, 5.973, 19.792], [8.101, 0.835, 19.327], [6.504, 6.175, 19.306], [4.978, 7.711, 21.615], [10.559, 9.456, 23.429], [4.992, 0.712, 19.176], [1.65, 7.718, 15.543], [7.928, 6.38, 17.765], [6.352, 8.047, 17.594], [7.861, 9.445, 17.029], [9.004, 0.546, 17.505], [0.481, 0.559, 11.14], [8.663, 9.294, 15.12], [3.362, 0.334, 18.014], [5.176, 3.694, 15.842], [3.823, 7.697, 17.523], [0.604, 8.071, 14.022], [2.04, 2.593, 15.083], [8.456, 3.77, 15.324], [4.478, 6.138, 14.767], [3.889, 9.843, 12.16], [4.947, 10.042, 13.889], [7.836, 7.552, 14.454]]}, "run_times": ["melt and quench of 2 cells with the learned potential PET-MAD, 64 runs (158 atoms): 4,064 to 5,571 s each on 4 vCPUs (AMD EPYC).", "r²SCAN relaxation, 126 runs (158 atoms): 115 to 1,168 s each on 16 vCPUs (AMD EPYC, Intel Xeon).", "HSE06 single point, 4 runs (158 atoms): 514 to 966 s each on 16 vCPUs (AMD EPYC, Intel Xeon)."]}